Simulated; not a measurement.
{"formula": "Sr3Mn2Cu2Sb4", "space_group": "P-3m1", "property": "band gap", "method": {"name": "HSE06, without phonons or spin–orbit coupling", "program": "dft", "known_error": "In our tests on 44 magnetic insulators of 3d metals, HSE06 missed the measured gap, mostly an edge of absorption, by 0.7 eV on average, and was usually too wide."}, "notes": ["Whether the gap is direct is judged in the zone of the magnetic cell, which is twice as large as the crystal's primitive cell and folds its bands.", "HSE06 can hold up moments and open a false gap in a compound that is really a metal, as many with one d electron or a mixed valence are.", "HSE06 with spin–orbit coupling isn't set up here for magnets.", "Spin–orbit coupling, which is left out, may change this gap.", "The remaining notes are on the crystal's structure and ground state.", "r²SCAN+rVV10 can choose the wrong magnetic order, or give one to a crystal that really has none."], "caution": "The crystal's structure or ground state is in some doubt; see the notes after the results.", "structure": {"cell": {"a": 4.517, "c": 16.543}, "sites": [["Sr", "1a", 0, 0, 0], ["Sr", "2c", 0, 0, 0.2651], ["Mn", "2d", "1/3", "2/3", 0.4464], ["Cu", "2d", "1/3", "2/3", 0.8662], ["Sb", "2d", "1/3", "2/3", 0.1325], ["Sb", "2d", "1/3", "2/3", 0.61]], "relaxed_in": "r²SCAN+rVV10", "starting_structure": "a calculated one from the Alexandria database"}, "values": {"band_gap_eV": 0.48, "gap_type": "indirect", "least_direct_gap_eV": 1.42, "band_gap_with_spin_orbit_eV": null}, "ground_state": {"method": "r²SCAN+rVV10", "program": "dft", "energy_above_hull_meV_per_atom": 1, "band_gap_eV": 0.09, "band_gap_with_spin_orbit_eV": 0.0, "magnetic_order": "antiferromagnetic"}, "notes_on_the_results": {"notes": ["The remaining notes are on the crystal's structure and ground state.", "Calculated moments can open a gap as narrow as this crystal's in one that is really a metal, as r²SCAN's do in TaSe₂, though a real gap may also be wider."]}, "run_times": {"this_property": ["HSE06 single point with band energies (22 atoms, 25 k-points, bands at 5 k-points, spin-polarised): 1.7 min on 32 vCPUs (Intel Xeon).", "HSE06 single point (22 atoms, 25 k-points, spin-polarised): 52 s on 16 vCPUs (Intel Xeon).", "Together these used 68 vCPU-minutes."]}}